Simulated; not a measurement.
{"formula": "Li4RhPdTl2", "space_group": "P-4m2", "property": "Bader charges", "method": {"name": "r²SCAN, with Bader's analysis of the density", "program": "our DFT code", "known_error": "In our tests on over 100 crystals, our DFT code's and VASP's mean charges of an element differed by 0.01 e in the median, and by about 0.3 e at most, in perchlorates, where our DFT code's match a calculation with all the electrons."}, "notes": ["A Bader charge is not an oxidation state: in a salt it's usually smaller, and in an alloy it also counts how the atoms share the space.", "Our own script averages the atoms' charges, and gives any maximum of the density on a bond between two like atoms of a non-metal or metalloid to those atoms.", "Electrons between the atoms, as in an electride, count as an atom's unless the density has a maximum there.", "The values leave out spin–orbit coupling."], "values": {"mean_charges_e": {"Li": 0.86, "Rh": -1.15, "Pd": -1.06, "Tl": -0.61}, "mean_basin_volumes_Å3": {"Li": 3.7, "Rh": 27.9, "Pd": 28.0, "Tl": 29.7}}, "structure": {"cell": {"a": 4.513, "c": 6.384}, "sites": [["Li", "1a", 0, 0, 0], ["Li", "1c", 0.5, 0.5, 0.5], ["Li", "2g", 0, 0.5, 0.2506], ["Rh", "1b", 0.5, 0.5, 0], ["Pd", "1d", 0, 0, 0.5], ["Tl", "2g", 0, 0.5, 0.7589]], "relaxed_in": "r²SCAN", "starting_structure": "a calculated one from the Open Quantum Materials Database"}, "ground_state": {"method": "r²SCAN", "program": "our DFT code", "energy_above_hull_meV_per_atom": 0, "magnetic_order": "none"}, "run_times": {"this_property": ["Our DFT code, r²SCAN single point with Bader charges (8 atoms, 640 k-points): 35 s on 4 vCPUs (Intel Xeon)."]}}